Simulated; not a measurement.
{"formula": "C16H16Cl2GaNO3", "space_group": "P-1", "property": "spin–orbit splittings at the band edges", "method": {"name": "r²SCAN with spin–orbit coupling", "program": "dft", "known_error": "In our tests on 11 semiconductors with no atom heavier than tellurium, r²SCAN's split-off energies were typically 5% under the measured ones (in Carrier and Wei, arXiv:cond-mat/0403409), while its gaps are usually too narrow, and its spin splittings have had only one test against measurement (Sakano et al., arXiv:1205.3005)."}, "notes": ["The bands, and so the gap, were made self-consistent with spin–orbit coupling, with no atom moved.", "The crystal has an inversion, which with time reversal keeps every level twofold, so no band's spins are split.", "Coordinates of k are in the reciprocal axes of the conventional cell."], "caution": "The crystal's structure or ground state is in some doubt; see the notes after the results.", "structure": {"cell": {"a": 7.404, "b": 10.075, "c": 11.498, "alpha": 96.33, "beta": 94.31, "gamma": 110.88}, "sites": [["N", "2i", 0.209, 0.2537, 0.4028], ["H", "2i", 0.0497, 0.8524, 0.802], ["H", "2i", 0.0934, 0.7059, 0.9507], ["H", "2i", 0.1005, 0.5569, 0.0782], ["H", "2i", 0.0997, 0.0575, 0.297], ["H", "2i", 0.1292, 0.4037, 0.7204], ["H", "2i", 0.0987, 0.8423, 0.3317], ["H", "2i", 0.1851, 0.6846, 0.4588], ["H", "2i", 0.1357, 0.5314, 0.6257], ["H", "2i", 0.2575, 0.3771, 0.9247], ["H", "2i", 0.3409, 0.5594, 0.7284], ["H", "2i", 0.331, 0.6726, 0.2599], ["H", "2i", 0.3536, 0.7832, 0.6591], ["H", "2i", 0.3673, 0.2823, 0.8259], ["H", "2i", 0.3908, 0.0716, 0.21], ["H", "2i", 0.4096, 0.9539, 0.0878], ["H", "2i", 0.3859, 0.8884, 0.8519], ["Ga", "2i", 0.3321, 0.3801, 0.5553], ["C", "2i", -0.0105, 0.655, 0.8726], ["C", "2i", 0.035, 0.2618, 0.2114], ["C", "2i", 0.1184, 0.4918, 0.1438], ["C", "2i", 0.1665, 0.3259, 0.3128], ["C", "2i", 0.1694, 0.1152, 0.3842], ["C", "2i", 0.1701, 0.8837, 0.4211], ["C", "2i", 0.2146, 0.0306, 0.4638], ["C", "2i", 0.2175, 0.7965, 0.4912], ["C", "2i", 0.2219, 0.4779, 0.6682], ["C", "2i", 0.248, 0.558, 0.2452], ["C", "2i", 0.2701, 0.4758, 0.3311], ["C", "2i", 0.306, 0.0883, 0.5809], ["C", "2i", 0.309, 0.2892, 0.9093], ["C", "2i", 0.3143, 0.8532, 0.6058], ["C", "2i", 0.3593, -0.0041, 0.6499], ["C", "2i", 0.4871, 0.0248, 0.1686], ["O", "2i", 0.3425, 0.2197, 0.6286], ["O", "2i", 0.3855, 0.5321, 0.4337], ["O", "2i", 0.4563, 0.0616, 0.7581], ["Cl", "2i", 0.1082, 0.1256, 0.9078], ["Cl", "2i", 0.4951, 0.3148, 0.0261]], "relaxed_in": "r²SCAN+rVV10", "starting_structure": "a measured one from the Crystallography Open Database"}, "values": {"r²SCAN_gap_without_the_coupling_eV": 1.85, "r²SCAN_gap_with_the_coupling_eV": 1.85, "valence_top_at": "near k = (−0.5, 0.46, 0.08)", "conduction_bottom_at": "zone-boundary point k = (0.5, 0, 0)", "valence_spin_splitting_meV": 0, "valence_spin_splitting_coefficient_α_eV_Å": 0, "conduction_spin_splitting_meV": 0, "conduction_spin_splitting_coefficient_α_eV_Å": 0}, "ground_state": {"method": "r²SCAN+rVV10", "program": "dft", "energy_above_hull_meV_per_atom": 261, "magnetic_order": "none"}, "notes_on_the_results": {"notes": ["Without the coupling, neither edge is a threefold level that lies clear of the other bands, so no split-off energy is given.", "The remaining notes are on the crystal's structure and ground state.", "Its volume ends 5% smaller than in the measured structure from which it began. The calculation leaves out thermal and zero-point expansion.", "In our tests on crystals of molecules, so narrow a gap in r²SCAN+rVV10 was typically 25 to 40% narrower than HSE06's, which may itself be too narrow."]}, "run_times": {"this_property": ["r²SCAN single point, 2 runs (78 atoms): 8 s (12 k-points) and 42 s (60 k-points) on 16 vCPUs (Intel Xeon).", "r²SCAN single point with band energies, 2 runs (78 atoms, 12 k-points): 34 s (bands at 70 k-points) and 48 s (bands at 53 k-points) on 16 vCPUs (Intel Xeon).", "r²SCAN+SOC single point with band energies (78 atoms, 12 k-points, with a search for the band edges over many further k-points): 45 s on 16 vCPUs (Intel Xeon).", "Together these used 47 vCPU-minutes."]}}